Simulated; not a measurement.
{"formula": "CsBa2SnS4Cl", "space_group": "P2_1/c", "property": "relaxed structure and ground state", "method": {"name": "LDA", "program": "dft", "in_general": "The crystal is relaxed with density functional theory in a plane-wave PAW code, using LDA, the local density approximation, with spin. DFT starts from a learned potential's guess (PET-MAD or PET-OMat) where that lies near the starting structure, and from the starting structure too where the guess goes far. A few collinear magnetic orders are tried wherever a moment survives, and the relaxation keeps the starting symmetry unless such an order lowers it. All this is at 0 K, for perfectly ordered crystals, without zero-point energy, spin–orbit coupling, a Hubbard U or long-range dispersion forces.", "caveats": ["Its PAW files were made for PBE, and in tests two programs' LDA formation energies typically differed by 0.01 eV per atom, and by 0.02 in oxides."]}, "values": {"volume_Å3_per_atom": 28.81, "density_g_per_cm3": 4.42, "formation_energy_eV_per_atom": -1.665, "band_gap_eV": 2.53, "least_direct_gap_eV": 2.54, "magnetic_order": "none"}, "structure": {"cell": {"a": 9.818, "b": 8.661, "c": 12.196, "beta": 90.75}, "sites": [["Cs", "4e", 0.0218, 0.0835, 0.3282], ["Ba", "4e", 0.2473, 0.6051, 0.4772], ["Ba", "4e", 0.4813, 0.092, 0.3209], ["Sn", "4e", 0.2571, 0.1893, 0.5991], ["S", "4e", 0.0577, 0.1703, 0.0565], ["S", "4e", 0.2822, 0.1304, 0.7892], ["S", "4e", 0.2829, 0.5413, 0.9971], ["S", "4e", 0.4479, 0.155, 0.0592], ["Cl", "4e", 0.284, 0.6731, 0.7276]], "relaxed_in": "LDA", "starting_structure": "a measured one from the Crystallography Open Database", "before_relaxation": {"space_group": "P2_1/c", "cell": {"a": 9.946, "b": 8.793, "c": 12.532, "beta": 90.75}, "sites": [["Cs", "4e", 0.0214, 0.0842, 0.3283], ["Ba", "4e", 0.2477, 0.602, 0.4766], ["Ba", "4e", 0.4796, 0.0921, 0.3224], ["Sn", "4e", 0.2576, 0.1886, 0.5996], ["S", "4e", 0.0596, 0.1749, 0.0592], ["S", "4e", 0.2813, 0.1278, 0.7847], ["S", "4e", 0.2826, 0.5386, 0.9997], ["S", "4e", 0.4465, 0.1598, 0.0626], ["Cl", "4e", 0.2836, 0.6718, 0.726]]}}, "measured": ["Measured at 153 K: a = 9.946 Å, b = 8.793 Å, c = 12.532 Å and β = 90.75° (Li et al., Journal of Solid State Chemistry, 2015; COD 1561913). The relaxed volume is 5.4% smaller. In the measured cell, the relaxed fractional coordinates put every atom within 0.07 Å of its measured place."], "notes_on_the_results": {"notes": ["Relaxed CsBa₂SnS₄Cl: space group P2_1/c, 36 atoms in the primitive cell, 28.81 Å³ per atom, 4.42 g/cm³", "Neighbours: Cs has 7 S at 3.42 to 3.93 Å, 2 Cl at 3.63 and 3.72 Å and 1 Sn at 3.73 Å. Ba1 has 6 S at 3.06 to 3.18 Å and 2 Cl at 3.13 and 3.62 Å. Ba2 has 6 S at 3.12 to 3.66 Å, 2 Cl at 3.14 and 3.20 Å and 1 Sn at 3.66 Å [1 more S at 4.11 Å]. Sn has 4 S (2 at 2.36, 1 at 2.37 and 1 at 2.38 Å) [SnS₄ tetrahedron, angles 104 to 114°]. S1 has 1 Sn at 2.36 Å, 2 Ba at 3.07 and 3.18 Å and 3 Cs (1 at 3.42, 1 at 3.52 and 1 at 3.93 Å). S2 and S3 have 1 Sn at 2.37 to 2.38 Å, 3 Ba at 3.09 to 3.31 Å and 2 Cs at 3.44 to 3.78 Å. S4 has 1 Sn at 2.36 Å and 4 Ba (3 at 3.06 to 3.25 and 1 at 3.66 Å). Cl has 4 Ba (3 at 3.13 to 3.20 and 1 at 3.62 Å) and 2 Cs at 3.63 and 3.72 Å.", "Formation energy: −1.665 eV per atom, from bcc Cs (space group Im-3m), bcc Ba (space group Im-3m), white Sn (space group I4_1/amd; LDA puts this form 18 meV per atom lower than grey Sn), orthorhombic S₈ (space group Fddd) and Cl₂ molecules.", "Magnetism: no moments survive from a start with parallel spins.", "Band gap (LDA): 2.53 eV, indirect, from Γ to a point near k = (0.02, 0.42, 0.14). The least direct gap is 2.54 eV, at Γ. Here k is in the reciprocal axes of the conventional cell."]}, "run_times": {"this_calculation": ["The learned potential PET-MAD, first guess at the structure, which DFT may not use (36 atoms): 11 s on 4 vCPUs (Intel Xeon).", "LDA single point, 2 runs (36 atoms): 19 s (48 k-points) and 65 s (12 k-points, spin-polarised) on 16 vCPUs (Intel Xeon).", "LDA relaxation (36 atoms, 12 k-points, 7 steps): 41 s on 16 vCPUs (Intel Xeon).", "LDA single point with band energies, 3 runs (36 atoms, 12 k-points): from 24 s (bands at 28 k-points) to 47 s (bands at 49 k-points) on 16 vCPUs (Intel Xeon), summing to 1.8 min.", "Together these used 62 vCPU-minutes."]}}